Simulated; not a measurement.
{"formula": "K2ZrF6", "space_group": "C2/c", "property": "refractive index and optical absorption", "method": {"name": "r²SCAN by independent particles, moved to HSE06's gap, without excitons, local fields, phonons or spin–orbit coupling", "program": "dft", "known_error": "In our tests on 54 crystals with direct gaps over 1.2 eV, it missed the refractive index measured below the gap by 3% on average, while Abbe numbers were about a quarter too high, and absorption near the edge was often only half the measured."}, "notes": ["The onsets rest on HSE06's gap, which is too narrow in such halides, and leave out excitons, which lower a real edge and so take back part of that error. In our tests on five, that gap lay from 1.5 eV under the measured edge of absorption to 0.3 above it.", "Coordinates of k are in the reciprocal axes of the conventional cell.", "The remaining notes are on the crystal's structure and ground state.", "The gap of a halide in r²SCAN is typically 25 to 35% too narrow, by our tests."], "structure": {"cell": {"a": 6.554, "b": 11.377, "c": 6.937, "beta": 90.96}, "sites": [["K", "8f", 0.0235, 0.157, 0.0031], ["Zr", "4e", 0, 0.4529, 0.25], ["F", "8f", 0.039, 0.4004, 0.9546], ["F", "8f", 0.1909, 0.307, 0.2796], ["F", "8f", 0.209, 0.015, 0.2851]], "relaxed_in": "r²SCAN", "starting_structure": "a measured one from the Crystallography Open Database"}, "values": {"refractive_index_at_long_wavelengths": 1.5, "electronic_permittivity": 2.24, "refractive_index_at_589_nm": 1.51, "refractive_index_at_589_nm_by_polarisation": {"at 21° from c": 1.49, "along b": 1.51, "at 20° from a": 1.52}, "birefringence_at_long_wavelengths": 0.034, "birefringence_at_589_nm": 0.036, "abbe_number": 90, "onset_of_direct_absorption_at_1_per_μm_eV": 8.4, "onset_above_band_gap_eV": 0.4, "onset_of_direct_absorption_at_10_per_μm_eV": 8.75, "direct_absorption_at_589_nm_per_μm": 0, "efficiency_of_an_ideal_solar_cell_0.5_μm_thick_by_direct_absorption_percent": 0.0}, "measured": ["Measured: refractive index 1.465 (monoclinic, at 589 nm, single value listed for a biaxial crystal).", "Measured: refractive index 1.466 (monoclinic, at 589 nm).", "Measured: refractive index 1.455 (monoclinic, at 589 nm)."], "ground_state": {"method": "r²SCAN", "program": "dft", "energy_above_hull_meV_per_atom": 0, "magnetic_order": "none"}, "notes_on_the_results": {"notes": ["Every transition is moved up by 1.59 eV, which makes the least direct gap 8.03 eV, as in HSE06. The band gap in HSE06 is 8.00 eV, and without phonons nothing is absorbed between the two.", "The transition across r²SCAN's least direct gap, at the zone-boundary point k = (0, 1, 0), is forbidden or nearly so: its Kane energy 2|p|²/m is under 0.01 eV. The first transition at that point whose mean Kane energy is 1 eV or more lies 2.23 eV higher.", "Direct absorption that is under 1 per μm, but can still matter in a thick piece, begins at the least direct gap of 8.03 eV.", "The polarisations' onsets lie close together: their spread, from where one reaches 1 per μm to where all do, is 0.07 eV.", "Up to 15 eV, the mean ε₂, smoothed, has peaks of 0.72 at 8.9 eV, 1.1 at 10.1 eV and 4.1 at 12.0 eV."]}, "run_times": {"this_property": ["HSE06 single point with band energies (18 atoms, 3×3×3 k-mesh, bands at 5 k-points): 24 s on 16 vCPUs (AMD EPYC).", "r²SCAN single point with independent-particle optics, 2 runs (18 atoms, 60 k-points): 18 s (1 k-point for the optics, 48 empty bands) and 9.0 min (69 empty bands) on 4 vCPUs (AMD EPYC).", "Together these used 44 vCPU-minutes."]}}